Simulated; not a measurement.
{"formula": "Na2SrSn4", "space_group": "C2/c", "property": "relaxed structure and formation energy", "method": {"name": "r²SCAN", "program": "dft", "known_error": "On alloys and other crystals with few anions or none in our tests, it missed measured formation enthalpies by 0.05 eV per atom and volumes by 1.5% on average. Its competing phases and elements may have used one too. Put on one zero, their energies agreed within 0.13 meV per atom in nine of ten, but about one magnetic run in fifty ended in another state."}, "notes": ["A learned potential took the relaxation's first steps, and DFT finished it. No distortion of lower symmetry was looked for, except any that an order of spins or orbitals brings, so the crystal may be unstable against one.", "The values with spin–orbit coupling rest on a further run, with no atom moved. All the others leave it out.", "The hull is built from a list of measured and predicted phases of these elements, in the same method. Most of those were relaxed by a learned potential and then loosely by DFT, which in a few left the potential's cell as it was.", "The states at the Fermi level are averaged over about 0.1 eV.", "A label such as Sn1 counts that element's sites, in the structure's order.", "Our list of phases has no other structure of this formula, so none was compared.", "r²SCAN puts grey tin, the reference for Sn, about 0.1 eV per atom too far below white tin, the metal (against the real difference in Mehl et al., arXiv:2010.07168). So a metal's formation energy can be about 0.1 eV too high for each Sn atom, as our fit to measured intermetallics also finds, with a wide scatter. That changes its energy above the hull only where elemental Sn is a competing phase."], "structure": {"cell": {"a": 18.993, "b": 6.765, "c": 6.62, "beta": 94.23}, "sites": [["Na", "8f", 0.2011, 0.0988, 0.1988], ["Sr", "4e", 0, 0.2743, 0.25], ["Sn", "8f", 0.0779, 0.7909, 0.2728], ["Sn", "8f", 0.1534, 0.48, 0.5144]], "relaxed_in": "r²SCAN", "before_relaxation": {"source": "a measured one from the Crystallography Open Database", "space_group": "C2/c", "cell": {"a": 19, "b": 6.697, "c": 6.651, "beta": 93.94}, "sites": [["Na", "8f", 0.2019, 0.0987, 0.1999], ["Sr", "4e", 0, 0.2786, 0.25], ["Sn", "8f", 0.0774, 0.7928, 0.272], ["Sn", "8f", 0.1521, 0.4808, 0.5142]]}}, "values": {"formation_energy_eV_per_atom": -0.407, "energy_above_hull_meV_per_atom": 16, "cohesive_energy_eV_per_atom": 2.83, "band_gap_eV": 0.0, "states_at_fermi_level_per_eV_per_atom": 0.08, "unenhanced_sommerfeld_coefficient_mJ_per_K2_per_mol_of_atoms": 0.19, "density_g_per_cm3": 4.76, "volume_Å3_per_atom": 30.29, "magnetic_order": "none", "formation_energy_with_spin_orbit_eV_per_atom": -0.408, "band_gap_with_spin_orbit_eV": 0.0, "states_at_fermi_level_with_spin_orbit_per_eV_per_atom": 0.08, "dimensions_of_bonding": 3, "is_polar": false, "nearest_neighbours_Å": {"Sn–Sn": 2.95, "Na–Sn": 3.2, "Sr–Sn": 3.57}, "neighbours": {"Na": "6 Sn at 3.20 to 3.61 Å, 5 Na (2 at 3.57, 2 at 3.89 and 1 at 3.91 Å) and 1 Sr at 4.04 Å [1 more Sn at 4.18 Å]", "Sr": "12 Sn at 3.57 to 3.79 Å and 2 Na at 4.04 Å", "Sn1": "3 Sn at 2.95 Å, 2 Na at 3.20 and 3.61 Å and 4 Sr at 3.59 to 3.79 Å", "Sn2": "4 Sn (2 at 2.95 and 2 at 3.32 Å), 4 Na at 3.20 to 3.48 Å and 2 Sr at 3.57 and 3.79 Å"}, "lowest_mixture_of_other_formulas": [{"formula": "Na10SrSn12", "space_group": "I-43m", "share_of_atoms": 0.657, "formation_energy_eV_per_atom": -0.328, "structure_is_from": "the Materials Project"}, {"formula": "SrSn2", "space_group": "P6_3mc", "share_of_atoms": 0.343, "formation_energy_eV_per_atom": -0.604, "structure_is_by_analogy": true}], "energy_above_that_mixture_meV_per_atom": 16}, "measured": ["Measured at an unlisted temperature: a = 19.000 Å, b = 6.697 Å, c = 6.651 Å and β = 93.94° (Kim and Fässler, Zeitschrift für Kristallographie - New Crystal Structures 225, 629, 2010; COD 8103057). The relaxed volume is 0.5% larger. In the measured cell, the relaxed fractional coordinates put every atom within 0.03 Å of its measured place.", "Measured: volume 30.15 Å³/atom (293 K, diffraction)."], "notes_on_the_results": {"notes": ["The formation energy is relative to bcc Na, fcc Sr (ferromagnetic in r²SCAN, unlike the real metal; the moments lower it by about 8 meV per atom) and grey Sn.", "The relaxed crystal is itself among the listed phases, one from the Materials Project, and the Materials Project or the COD lists a sample in its space group.", "No moments survive from a start with parallel spins.", "It has no gap, as the valence and conduction bands overlap, by at least 0.27 eV.", "With spin–orbit coupling it has no gap, as the valence and conduction bands overlap by at least 0.28 eV. Without it there is none, as they overlap by at least 0.27 eV. The two overlaps come from different k-points, so a change in them needn't all be the coupling's."]}, "run_times": {"relaxation_and_ground_state": ["r²SCAN single point (14 atoms, 24 k-points, spin-polarised): 21 s on 4 vCPUs (AMD EPYC).", "r²SCAN single point, 3 runs (14 atoms): from 8 s (100 k-points, light settings) to 16 s (216 k-points) on 16 vCPUs (AMD EPYC), summing to 39 s.", "r²SCAN relaxation (14 atoms, 100 k-points, 5 steps): 20 s on 16 vCPUs (AMD EPYC).", "r²SCAN single point with band energies, 3 runs (14 atoms, 120 k-points): from 12 s (bands at 30 k-points) to 20 s (bands at 172 k-points) on 16 vCPUs (AMD EPYC), summing to 45 s.", "r²SCAN single point with density of states (14 atoms, 50 k-points, 400-point k-mesh for the density of states): 18 s on 16 vCPUs (AMD EPYC).", "r²SCAN+SOC single point with density of states (14 atoms, 50 k-points, 400-point k-mesh for the density of states): 59 s on 16 vCPUs (AMD EPYC).", "r²SCAN+SOC single point with band energies (14 atoms, 50 k-points, bands at 11 k-points): 27 s on 16 vCPUs (AMD EPYC).", "Together these used 57 vCPU-minutes."]}}